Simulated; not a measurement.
{"formula": "Sr2MnRh4Sn3", "space_group": "P-4m2", "property": "magnetic moments under pressure", "method": {"name": "r²SCAN, from cells of slightly less and more volume with the shape and atoms relaxed, at 0 K", "program": "dft", "known_error": "In our tests of r²SCAN on three strongly magnetic metals, the net moment's fall with pressure was within 12% of the measured one in two of them, but three times too small in YFe₂, and in 29 crystals whose d ln m/d ln V was 1 or more, another meta-GGA found no magnetic order in half, and typically differed by a factor of two in the rest."}, "notes": ["The values leave out spin–orbit coupling.", "The remaining notes are on the crystal's structure and ground state.", "r²SCAN can give a metal moments that are too large, or that the real one lacks, and can choose the wrong order."], "values": {"log_moment_slope_with_log_volume": 0.25, "hydrostatic_bulk_modulus_GPa": 98.5}, "structure": {"cell": {"a": 4.455, "c": 10.842}, "sites": [["Sr", "2g", 0, 0.5, 0.2512], ["Mn", "1a", 0, 0, 0], ["Rh", "1c", 0.5, 0.5, 0.5], ["Rh", "1d", 0, 0, 0.5], ["Rh", "2g", 0, 0.5, 0.8725], ["Sn", "1b", 0.5, 0.5, 0], ["Sn", "2g", 0, 0.5, 0.6274]], "relaxed_in": "r²SCAN", "starting_structure": "a calculated one from the Alexandria database"}, "ground_state": {"method": "r²SCAN", "program": "dft", "energy_above_hull_meV_per_atom": 28, "magnetic_order": "antiferromagnetic"}, "notes_on_the_results": {"notes": ["With 2% less and more volume (steps of 0.02 in ln V), and the shape and atoms relaxed, in the same magnetic order, the pressure changes by +2.06 and −1.88 GPa, which is a bulk modulus of 98.5 GPa. Each 1% of volume changes a by 0.37% and c by 0.26%.", "The integral of the spin density's size, which is 0.52 μB per atom, changes by −0.51% when squeezed and by +0.48% when stretched, so d ln m/d ln V is 0.25."]}, "run_times": {"this_property": ["r²SCAN relaxation in a fixed cell, 5 runs (20 atoms, 192 k-points, spin-polarised): from 1.7 min (1 step) to 3.0 min (4 steps) on 16 vCPUs (Intel Xeon), summing to 11 min."]}}